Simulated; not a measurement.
{"title": "On CdF₂(111), one Cd atom takes 1 NH₃", "sort": "ligand addition", "process": "A model of a step in thermal atomic layer etching. Materials and reagents are varied systematically, so this pair needn't be a known or workable etch.", "surface": "CdF₂(111). The reacting atom is one of the top Cd atoms, chosen for its low coordination. It starts with 7 F as neighbours, of which no F is terminal.", "notation": "Each energy is that of its equation's right side less the left, so it's negative where energy is released. What isn't in square brackets is a gas.", "series": [{"series": "On fluorides and fluorinated surfaces, a metal atom takes 1 NH₃", "what_changes": "the surface", "here": "CdF₂(111)"}, {"series": "On the (111) face of a fluorite difluoride, a metal atom takes 1 NH₃", "what_changes": "the compound", "here": "CdF₂"}, {"series": "On CdF₂(111), one Cd atom takes 1 of a neutral base", "what_changes": "the ligand", "here": "NH₃"}, {"series": "On CdF₂(111), one Cd atom takes one NH₃ after another", "what_changes": "their number", "here": 1}], "method": {"slab": "The slab was cut from the crystal, at r²SCAN+rVV10's lattice, as a stoichiometric and nonpolar one whose ending the learned potential PET-MAD chose. Both its sides were relaxed in r²SCAN+rVV10 before its lowest atoms were held. For this record DFT relaxed all but the 24 held atoms of the slab's 108 (Cd₃₆F₇₂), in a periodic cell of 13.14 by 13.14 Å at 60° (1.50 nm²) that is 27.5 Å high.", "dft": "Plane-wave PAW DFT in our DFT code, with a cutoff of 570 eV (around which the plane waves fade out), the Γ point alone, Gaussian smearing of 0.02 eV and a dipole correction. Each gas is one molecule in a box, at the same cutoff. Structures were converged on r²SCAN+rVV10's own forces, to 0.03 eV/Å unless a doubt says otherwise, by our optimiser, in which a learned potential only chooses the next point. Each energy is then a single point with a search for lower electronic states, magnetic ones included. The values in HSE06-D3(BJ), rev-vdW-DF2, RPBE and ωB97M-V are such single points on r²SCAN+rVV10's structures, and not those methods' own minima or saddles. RPBE has no dispersion term, so can put a state that dispersion binds, as it does a large adsorbed molecule, far too high.", "search": "Each changed surface was searched with the potential PET-MAD-S 1.6, learned from r²SCAN without spin, with D3(BJ) added, in 144 to 480 relaxations from random starts, short hot dynamics, ligands placed anew and hops of anions. Only forms in which every ligand is whole and bonded to the reacting atom, and no other metal atom has moved by over 1.6 Å, were counted. Those counts include a deeper search, from new starts and with more moves of anions, for the surface without its Cd atom and 2 F. The vacancy was also searched without the limit on moves, which gained 0.1 eV at most. Molecules' shapes and spins were searched with the learned potential OrbMol-v2. DFT relaxed the lowest one or few of each, and its own lowest is given. A lower form may exist.", "crystal": "The bulk crystal is CdF₂ in the space group Fm-3m, relaxed in r²SCAN+rVV10, with a 7×7×7 mesh of k-points."}, "known_errors": ["This sort of step hasn't been checked against measurements on surfaces.", "A search with twice the effort and another seed led DFT to a form of one of the changed surfaces over 0.1 eV lower in 11 of 46 repeated cases (by up to 1.33 eV). Those repeats were made without any deeper search. On halides, slabs with 1.5 to 2.1 times the atoms changed 12 cases' energies by 0.076 eV on average (2.1% of their mean size), and by at most 0.22. VASP, on the same structures and where it found the same total moments, changed 26 cases' energies by 0.035 eV on average (1.3% of their mean size), and by at most 0.18. A finer k-mesh changed 24 cases' energies by 0.007 eV on average (0.2% of their mean size), and by at most 0.08.", "With two or more ligands on the atom, one search alone can miss a far lower form. ", "Molecules and crystals passed our check of the changes between like cases, against measured or tabulated enthalpies, which include the vibrations that these energies lack. r²SCAN+rVV10's mean errors, with their shares of the enthalpies' mean size, were 0.17 eV (5%) for 19 sublimations of halides, 0.10 eV (9%) for 13 gaseous dimers and adducts, 0.31 eV (33%) for 9 gas reactions that each exchange two to four F for Cl (half of it from InF₃ alone) and 0.33 eV (35%) for 4 reactions that form gaseous acetylacetonates. In the first two groups its values mostly lie above the enthalpies. On r²SCAN+rVV10's structures the four shares were 4, 8, 50 and 52% in HSE06-D3(BJ); 11, 10, 39 and 46% in rev-vdW-DF2; 43, 42, 41 and 53% in RPBE; 4, 5, 35 and 24% in ωB97M-V.", "Energies are electronic ones, extrapolated to no smearing, with no zero-point, thermal or entropy terms and no spin–orbit coupling. They hold for this slab and coverage, and the slab's size wasn't varied for this case.", "These are differences between minima. No barrier was calculated, nor any decomposition of the ligands, and each gas is the one written molecule, though some would condense or form larger ones."], "values": [{"quantity": "energy to take up the last ligand", "definition": "[the starting surface] + NH₃ → [the surface with 1 NH₃ on its Cd atom]", "eV": {"r²SCAN+rVV10": -1.09, "HSE06-D3(BJ)": -1.06, "rev-vdW-DF2": -1.02, "RPBE": -0.6, "ωB97M-V": -1.02}, "agreement": "The 4 methods with dispersion agree on the sign, and span 0.07 eV, or 6% of r²SCAN+rVV10's value. RPBE, without dispersion, has the same sign as r²SCAN+rVV10."}, {"quantity": "energy for the atom to leave with its ligands", "definition": "[the surface with 1 NH₃ on its Cd atom] → [the surface without its Cd atom and 2 F] + CdF₂(NH₃)", "eV": {"r²SCAN+rVV10": 5.03, "HSE06-D3(BJ)": 4.5, "rev-vdW-DF2": 4.08, "RPBE": 2.47, "ωB97M-V": 4.93}, "agreement": "The 4 methods with dispersion agree on the sign, and span 0.95 eV, or 19% of r²SCAN+rVV10's value. RPBE, without dispersion, has the same sign as r²SCAN+rVV10."}, {"quantity": "energy for the atom to leave as its plain halide", "definition": "[the starting surface] → [the surface without its Cd atom and 2 F] + CdF₂", "eV": {"r²SCAN+rVV10": 4.79, "HSE06-D3(BJ)": 4.23, "rev-vdW-DF2": 3.79, "RPBE": 2.42, "ωB97M-V": 4.73}, "agreement": "The 4 methods with dispersion agree on the sign, and span 1.00 eV, or 21% of r²SCAN+rVV10's value. RPBE, without dispersion, has the same sign as r²SCAN+rVV10."}, {"quantity": "energy of the whole removal from this site", "definition": "[the starting surface] + NH₃ → [the surface without its Cd atom and 2 F] + CdF₂(NH₃)", "eV": {"r²SCAN+rVV10": 3.95, "HSE06-D3(BJ)": 3.44, "rev-vdW-DF2": 3.07, "RPBE": 1.87, "ωB97M-V": 3.92}, "agreement": "The 4 methods with dispersion agree on the sign, and span 0.88 eV, or 22% of r²SCAN+rVV10's value. RPBE, without dispersion, has the same sign as r²SCAN+rVV10."}, {"quantity": "energy of the whole removal from the bulk crystal", "definition": "[one Cd atom's share of the bulk crystal] + NH₃ → CdF₂(NH₃)", "eV": {"r²SCAN+rVV10": 2.47, "HSE06-D3(BJ)": 2.17, "rev-vdW-DF2": 1.81, "RPBE": 0.96, "ωB97M-V": 2.4}, "agreement": "The 4 methods with dispersion agree on the sign, and span 0.66 eV, or 27% of r²SCAN+rVV10's value. RPBE, without dispersion, has the same sign as r²SCAN+rVV10."}], "states": {"about": "All of these are r²SCAN+rVV10's, unless a key names another method. An atom's number is its place in the cell, and a bonded neighbour is any atom within about 1.3 times the sum of the covalent radii. A slab's gap and edges are those of the whole thin slab at its k-points, surface states and underside included, so they aren't the material's own. Where a molecule has no bound empty level, its LUMO is a state of its box. The dipole is the whole cell's, and is positive where its positive end is on top. Numbers differ from state to state. Positions are those of the reacting atom, its ligands and their bonded neighbours, or of the atoms around a vacancy, with the vacuum along +z.", "each": [{"state": "the starting surface", "formula": "Cd₃₆F₇₂", "bonded_neighbours_Å": {"Cd30": "F82 2.32, F85 2.32, F83 2.33, F94 2.33, F49 2.33, F80 2.33, F92 2.33"}, "bonds_that_tie_it_to_the_surface_Å": {"Cd30": [2.32, 2.32, 2.33, 2.33, 2.33, 2.33, 2.33]}, "bader_charges_e": {"Cd30": 1.53}, "gap_eV": {"r²SCAN+rVV10": 3.99, "HSE06-D3(BJ)": 5.39}, "band_edges_from_the_vacuum_eV": {"r²SCAN+rVV10": {"highest_filled": -8.62, "lowest_empty": -4.63}, "HSE06-D3(BJ)": {"highest_filled": -9.58, "lowest_empty": -4.19}}, "dipole_e_Å": 0.01, "positions_Å": "Cd30 3.29 5.69 13.00; F49 1.09 5.69 12.21; F80 3.29 5.69 10.67; F82 4.38 3.79 12.22; F83 4.38 7.59 12.22; F85 2.19 7.59 13.78; F92 2.18 3.79 13.78; F94 5.47 5.69 13.78"}, {"state": "the surface with 1 NH₃ on its Cd atom", "formula": "Cd₃₆NH₃F₇₂", "other_starts_relaxed_by_dft_lie_higher_by_eV": [0.0, 0.0, 0.0], "bonded_neighbours_Å": {"Cd30": "N109 2.24, F83 2.29, F49 2.29, F82 2.29, F80 2.34"}, "bonds_that_tie_it_to_the_surface_Å": {"Cd30": [2.29, 2.29, 2.29, 2.34]}, "ligands'_bonds_to_metal_atoms_Å": ["NH₃: N109–Cd30 2.24"], "rise_from_its_starting_place_Å": 0.06, "bader_charges_e": {"Cd30": 1.46, "N109": -1.1, "sum over the ligands": 0.17}, "gap_eV": {"r²SCAN+rVV10": 3.61, "HSE06-D3(BJ)": 4.89}, "band_edges_from_the_vacuum_eV": {"r²SCAN+rVV10": {"highest_filled": -7.75, "lowest_empty": -4.14}, "HSE06-D3(BJ)": {"highest_filled": -8.59, "lowest_empty": -3.71}}, "dipole_e_Å": 0.4, "positions_Å": "Cd30 3.28 5.69 13.06; F49 1.13 5.69 12.29; F80 3.29 5.69 10.71; F82 4.36 3.82 12.30; F83 4.36 7.56 12.29; N109 3.29 5.69 15.30; H110 2.80 6.51 15.63; H111 4.25 5.69 15.62; H112 2.81 4.85 15.62"}, {"state": "NH₃", "formula": "NH₃", "bader_charges_e": {"N1": -1.05}}, {"state": "the surface without its Cd atom and 2 F", "formula": "Cd₃₅F₇₀", "other_starts_relaxed_by_dft_lie_higher_by_eV": [0.18, 0.27], "bonded_neighbours_Å": {"F79": "Cd29 2.22, Cd6 2.25, Cd28 2.25", "F82": "Cd30 2.22, Cd7 2.22, Cd29 2.38", "F48": "Cd24 2.19, Cd23 2.25, Cd6 2.33", "F81": "Cd34 2.19, Cd32 2.25, Cd28 2.33", "F90": "Cd32 2.18, Cd23 2.18", "Cd23": "F90 2.18, F48 2.25, F88 2.33, F73 2.34, F49 2.37, F78 2.39", "Cd32": "F90 2.18, F81 2.25, F93 2.33, F83 2.34, F80 2.37, F78 2.39", "Cd7": "F82 2.22, F44 2.24, F71 2.24, F86 2.27, F45 2.28, F91 2.31"}, "gap_eV": {"r²SCAN+rVV10": 3.49, "HSE06-D3(BJ)": 4.94}, "dipole_e_Å": 0.08, "positions_Å": "Cd7 3.45 9.62 12.95; Cd23 0.04 3.79 13.03; Cd32 3.27 1.93 13.03; F48 0.89 5.75 12.31; F79 3.29 5.69 10.60; F81 4.53 3.65 12.31; F82 4.47 7.74 12.34; F90 1.91 3.31 14.03"}, {"state": "CdF₂(NH₃)", "formula": "CdNH₃F₂", "bonded_neighbours_Å": {"Cd1": "F2 1.96, F3 1.98, N4 2.39"}, "bader_charges_e": {"Cd1": 1.32, "F2": -0.71, "F3": -0.73, "N4": -1.09}, "homo_lumo_gap_eV": {"r²SCAN+rVV10": 5.41, "HSE06-D3(BJ)": 6.5}, "positions_Å": "Cd1 7.86 7.34 8.01; F2 8.84 7.94 6.43; F3 6.68 6.36 9.26; N4 8.37 8.66 9.93; H5 8.12 9.64 9.90; H6 9.32 8.60 10.29; H7 7.76 8.19 10.59"}, {"state": "CdF₂", "formula": "CdF₂", "bonded_neighbours_Å": {"Cd1": "F3 1.92, F2 1.92"}, "bader_charges_e": {"Cd1": 1.34, "F3": -0.67}}]}, "run_times": ["r²SCAN+rVV10 relaxation in our DFT code, with the learned potential PET-MAD choosing the steps, 11 runs (105 to 112 atoms): 30 to 225 s each on 16 vCPUs (AMD EPYC, Intel Xeon).", "r²SCAN+rVV10 single point in our DFT code, with a search for lower electronic states, 11 runs (105 to 112 atoms): 50 to 152 s each on 16 vCPUs (AMD EPYC, Intel Xeon).", "search for low forms with the learned potential PET-MAD and D3(BJ), 5 runs (105 to 112 atoms): 1,450 to 3,679 s each on 16 vCPUs (AMD EPYC, Intel Xeon).", "search for low forms with the learned potential PET-MAD and D3(BJ) (108 atoms): 2,340 s on 32 vCPUs (AMD EPYC).", "rev-vdW-DF2 single point in our DFT code, with a search for lower electronic states, 4 runs (105 to 112 atoms): 38 to 140 s each on 16 vCPUs (AMD EPYC, Intel Xeon).", "RPBE single point in our DFT code, with a search for lower electronic states, 4 runs (105 to 112 atoms): 29 to 41 s each on 16 vCPUs (AMD EPYC).", "HSE06-D3(BJ) single point in our DFT code, with a search for lower electronic states, 3 runs (105 to 108 atoms): 15 to 16 s each on one H200.", "ωB97M-V single point in our DFT code, with a search for lower electronic states, 3 runs (105 to 108 atoms): 32 to 40 s each on one H200.", "HSE06-D3(BJ) single point in our DFT code, with a search for lower electronic states (112 atoms): 16 s on one H100.", "ωB97M-V single point in our DFT code, with a search for lower electronic states (112 atoms): 42 s on one H100.", "search for a molecule's low forms with the learned potential OrbMol-v2, 3 runs (3 to 7 atoms): 15 to 22 s each on 8 vCPUs (AMD EPYC).", "r²SCAN+rVV10 relaxation of a molecule in our DFT code, with the learned potential OrbMol-v2 choosing the steps, 3 runs (3 to 7 atoms): 15 to 27 s each on 16 vCPUs (AMD EPYC).", "r²SCAN+rVV10 single point of a molecule in our DFT code, with a search for lower electronic states, 3 runs (3 to 7 atoms): 35 to 62 s each on 8 vCPUs (AMD EPYC).", "rev-vdW-DF2 single point of a molecule in our DFT code, with a search for lower electronic states, 3 runs (3 to 7 atoms): 21 to 48 s each on 8 vCPUs (AMD EPYC, Intel Xeon).", "RPBE single point of a molecule in our DFT code, with a search for lower electronic states, 3 runs (3 to 7 atoms): 9 to 19 s each on 8 vCPUs (AMD EPYC).", "HSE06-D3(BJ) single point of a molecule in our DFT code, with a search for lower electronic states, 2 runs (3 to 4 atoms): 23 to 26 s each on 8 vCPUs (AMD EPYC).", "ωB97M-V single point of a molecule in our DFT code, with a search for lower electronic states, 2 runs (3 to 4 atoms): 61 to 68 s each on 8 vCPUs (AMD EPYC).", "HSE06-D3(BJ) single point of a molecule in our DFT code, with a search for lower electronic states (7 atoms): 13 s on one H100.", "ωB97M-V single point of a molecule in our DFT code, with a search for lower electronic states (7 atoms): 17 s on one H100.", "r²SCAN+rVV10 single point of the bulk crystal in our DFT code, with a search for lower electronic states (3 atoms): 3 s on 16 vCPUs (AMD EPYC).", "rev-vdW-DF2 single point of the bulk crystal in our DFT code, with a search for lower electronic states (3 atoms): 5 s on 16 vCPUs (AMD EPYC).", "RPBE single point of the bulk crystal in our DFT code, with a search for lower electronic states (3 atoms): 4 s on 16 vCPUs (AMD EPYC).", "HSE06-D3(BJ) single point of the bulk crystal in our DFT code, with a search for lower electronic states (3 atoms): 40 s on 16 vCPUs (AMD EPYC).", "ωB97M-V single point of the bulk crystal in our DFT code, with a search for lower electronic states (3 atoms): 17 s on one H200."]}